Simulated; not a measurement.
{"formula": "Mg2NiGa2", "space_group": "C2/m", "property": "relaxed structure and formation energy", "method": {"name": "r²SCAN", "program": "dft", "known_error": "On alloys and other crystals with few anions or none in our tests, it missed measured formation enthalpies by 0.05 eV per atom and volumes by 1.5% on average. Its competing phases and elements may have used any of our builds. Put on one zero, their energies agreed within 0.13 meV per atom in nine of ten, but about one magnetic run in fifty ended in another state."}, "notes": ["A learned potential took the relaxation's first steps, and DFT finished it. No distortion of lower symmetry was looked for, except any that an order of spins or orbitals brings, so the crystal may be unstable against one.", "The hull is built from a list of measured and predicted phases of these elements, in the same method. Most of those were relaxed by a learned potential and then loosely by DFT, which in a few left the potential's cell as it was.", "In our tests the cohesive energies of 22 transition metals missed by 0.4 eV per atom on average, and a compound carries its elements' errors in proportion.", "The states at the Fermi level are averaged over about 0.1 eV.", "A label such as Mg1 counts that element's sites, in the structure's order.", "The formation energy is relative to hcp Mg, ferromagnetic fcc Ni and α-Ga.", "Our list of phases has no other structure of this formula, so none was compared."], "structure": {"cell": {"a": 9.63, "b": 4.07, "c": 9.702, "beta": 116.46}, "sites": [["Mg", "4i", -0.0005, 0, 0.1678], ["Mg", "4i", 0.1894, 0, 0.614], ["Ni", "4i", 0.282, 0, 0.1557], ["Ga", "4i", 0.3439, 0, 0.9392], ["Ga", "4i", 0.4798, 0, 0.6194]], "relaxed_in": "r²SCAN", "before_relaxation": {"source": "a calculated one from the Alexandria database", "space_group": "C2/m", "cell": {"a": 9.684, "b": 4.071, "c": 9.911, "beta": 116.18}, "sites": [["Mg", "4i", 0.0037, 0, 0.17], ["Mg", "4i", 0.1892, 0, 0.6198], ["Ni", "4i", 0.2871, 0, 0.1643], ["Ga", "4i", 0.3418, 0, 0.9431], ["Ga", "4i", 0.4717, 0, 0.6149]]}}, "values": {"formation_energy_eV_per_atom": -0.251, "energy_above_hull_meV_per_atom": 48, "cohesive_energy_eV_per_atom": 3.0, "band_gap_eV": 0.0, "states_at_fermi_level_per_eV_per_atom": 0.34, "unenhanced_sommerfeld_coefficient_mJ_per_K2_per_mol_of_atoms": 0.8, "density_g_per_cm3": 4.81, "volume_Å3_per_atom": 17.02, "magnetic_order": "none", "dimensions_of_bonding": 3, "is_polar": false, "nearest_neighbours_Å": {"Ni–Ga": 2.34, "Mg–Ga": 2.77, "Mg–Ni": 2.78}, "neighbours": {"Mg1": "4 Ni (1 at 2.78, 2 at 2.88 and 1 at 3.10 Å), 7 Ga at 2.84 to 2.99 Å and 4 Mg (1 at 3.26, 1 at 3.35 and 2 at 3.46 Å)", "Mg2": "6 Ga at 2.77 to 2.94 Å, 2 Ni at 2.94 Å and 6 Mg at 3.32 to 3.56 Å", "Ni": "4 Ga (2 at 2.34, 1 at 2.36 and 1 at 2.42 Å) and 6 Mg at 2.78 to 3.10 Å", "Ga1": "3 Ni (2 at 2.34 and 1 at 2.42 Å), 1 Ga at 2.70 Å and 6 Mg at 2.83 to 2.99 Å", "Ga2": "1 Ni at 2.36 Å, 1 Ga at 2.51 Å and 7 Mg at 2.77 to 2.94 Å"}, "shortest_distances_of_other_pairs_Å": {"Ni–Ni": 3.46}, "lowest_mixture_of_other_formulas": [{"formula": "MgNiGa", "space_group": "Cmcm", "share_of_atoms": 0.6, "formation_energy_eV_per_atom": -0.383, "structure_is_from": "our own calculations"}, {"formula": "MgGa", "space_group": "Cmcm", "share_of_atoms": 0.4, "formation_energy_eV_per_atom": -0.173, "structure_is_by_analogy": true}], "energy_above_that_mixture_meV_per_atom": 48}, "notes_on_the_results": {"notes": ["The relaxed crystal is itself among the listed phases, one from Alexandria.", "No lower state came from starting with parallel or opposed spins."]}, "run_times": {"relaxation_and_ground_state": ["The learned potential PET-OMat, first guess at the structure, which DFT may not use (10 atoms): 10 s on 4 vCPUs (AMD EPYC).", "r²SCAN single point, 5 runs (10 atoms): from 13 s (64 k-points, spin-polarised) to 14 s (240 k-points, light settings) on 4 vCPUs (AMD EPYC), summing to 68 s.", "r²SCAN single point, 9 runs: from 8 s (10 atoms, 240 k-points, spin-polarised, light settings) to 21 s (20 atoms, 120 k-points, spin-polarised, light settings) on 16 vCPUs (AMD EPYC), summing to 1.9 min.", "r²SCAN relaxation (10 atoms, 240 k-points, 6 steps): 13 s on 16 vCPUs (AMD EPYC).", "r²SCAN single point with band energies (10 atoms, 288 k-points, bands at 432 k-points): 10 s on 16 vCPUs (AMD EPYC).", "Together these used 42 vCPU-minutes."]}}